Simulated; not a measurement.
{"formula": "VPd9Cu2", "space_group": "P4/mmm", "property": "altermagnetism and spin splitting", "method": {"name": "r²SCAN", "program": "dft", "known_error": "Its classing of a given order agreed with a second analysis for all 137 antiferromagnets in our tests, so it is as sure as the calculated order and structure."}, "notes": ["In the calculated order, spins are opposed in all of the V–V pairs at 3.85 Å and in none at 5.44 Å. The real crystal's pattern can be another.", "The remaining notes are on the crystal's structure and ground state.", "r²SCAN can give a metal moments that are too large, or that the real one lacks, and can choose the wrong order."], "values": {"is_altermagnet": false, "largest_spin_moment_within_a_sphere_μB": 1.63}, "structure": {"cell": {"a": 3.85, "c": 11.563}, "sites": [["V", "1a", 0, 0, 0], ["Pd", "1c", 0.5, 0.5, 0], ["Pd", "2e", 0, 0.5, 0.5], ["Pd", "2h", 0.5, 0.5, 0.3327], ["Pd", "4i", 0, 0.5, 0.166], ["Cu", "2g", 0, 0, 0.3362]], "relaxed_in": "r²SCAN", "starting_structure": "a calculated one from the Alexandria database"}, "ground_state": {"method": "r²SCAN", "program": "dft", "energy_above_hull_meV_per_atom": 25, "magnetic_order": "antiferromagnetic"}, "notes_on_the_results": {"notes": ["It isn't an altermagnet, since a translation takes one spin's atoms to the other's, which makes the two spins' bands the same at every k-point. None of the orders that were searched is one."]}}